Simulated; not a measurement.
{"formula": "FeNb2O6", "space_group": "Pbcn", "property": "Raman spectrum", "method": {"name": "harmonic modes at Γ, from force constants by displacements in r²SCAN+U", "program": "The DFT code, with our own scripts for the modes and their symmetries", "known_error": "In our tests on 11 magnets with a gap, ten of them with a U, half of 62 measured Raman lines were met within 1.2%, and nine in ten within 3.8%; none of those crystals had an imaginary mode at Γ."}, "notes": ["Only a few kinds of bond are examined in naming a mode's motion, so it may also stretch others.", "Scattering by magnons is left out.", "A negative frequency is an imaginary one.", "The remaining notes are on the crystal's structure and ground state.", "In our tests on oxides, the gap in r²SCAN with a U missed measured ones by 0.5 eV on average, and was about as often too wide as too narrow.", "r²SCAN+U can choose the wrong magnetic order, or give one to a crystal that really has none."], "caution": "Some of these results are doubtful; see the notes after them.", "structure": {"cell": {"a": 14.284, "b": 5.765, "c": 5.051}, "sites": [["Fe", "4c", 0, 0.168, 0.25], ["Nb", "8d", 0.1607, 0.3171, 0.7453], ["O", "8d", 0.0807, 0.1155, 0.8985], ["O", "8d", 0.0966, 0.3987, 0.4234], ["O", "8d", 0.2444, 0.3736, 0.0724]], "relaxed_in": "r²SCAN+U (U = 2.5 eV on Fe)", "starting_structure": "a measured one from the Crystallography Open Database"}, "values": {"lines_allowed_by_symmetry": 54, "strongest_line_cm-1": null, "strongest_line_percent_of_area": null, "strongest_line_efficiency_1e-9_per_cm_per_sr": null, "total_efficiency_1e-9_per_cm_per_sr": null, "lines": [{"frequency_cm-1": -100, "symmetry": "B3g", "kinetic_energy_and_motion": "O 56%, Nb 32%"}, {"frequency_cm-1": -88, "symmetry": "B1g", "kinetic_energy_and_motion": "O 50%, Fe 25%, Nb 25%"}, {"frequency_cm-1": 74, "symmetry": "Ag", "kinetic_energy_and_motion": "Nb 73%, O 26%"}, {"frequency_cm-1": 125, "symmetry": "B3g", "kinetic_energy_and_motion": "Nb 77%"}, {"frequency_cm-1": 126, "symmetry": "B2g", "kinetic_energy_and_motion": "Nb 71%, O 29%"}, {"frequency_cm-1": 131, "symmetry": "B2g", "kinetic_energy_and_motion": "Nb 48%, Fe 34%, O 18%"}, {"frequency_cm-1": 140, "symmetry": "Ag", "kinetic_energy_and_motion": "Nb 43%, Fe 42%, O 15%"}, {"frequency_cm-1": 147, "symmetry": "B3g", "kinetic_energy_and_motion": "Fe 60%, Nb 28%"}, {"frequency_cm-1": 158, "symmetry": "B1g", "kinetic_energy_and_motion": "Fe 59%, Nb 35%"}, {"frequency_cm-1": 173, "symmetry": "B1g", "kinetic_energy_and_motion": "O 56%, Nb 30%"}, {"frequency_cm-1": 185, "symmetry": "B3g", "kinetic_energy_and_motion": "Fe 54%, O 34%"}, {"frequency_cm-1": 189, "symmetry": "B1g", "kinetic_energy_and_motion": "Nb 41%, Fe 39%, O 20%"}, {"frequency_cm-1": 196, "symmetry": "B2g", "kinetic_energy_and_motion": "Nb 47%, Fe 32%, O 21%"}, {"frequency_cm-1": 212, "symmetry": "B3g", "kinetic_energy_and_motion": "O 67%, Nb 21%"}, {"frequency_cm-1": 215, "symmetry": "Ag", "kinetic_energy_and_motion": "O 47%, Nb 28%, Fe 25%"}, {"frequency_cm-1": 219, "symmetry": "Ag", "kinetic_energy_and_motion": "O 68%, Nb 31%"}, {"frequency_cm-1": 229, "symmetry": "B3g", "kinetic_energy_and_motion": "O 56%, Nb 24%, Fe 20%"}, {"frequency_cm-1": 236, "symmetry": "B1g", "kinetic_energy_and_motion": "Nb 69%, O 22%"}, {"frequency_cm-1": 243, "symmetry": "Ag", "kinetic_energy_and_motion": "O 46%, Nb 35%, Fe 19%"}, {"frequency_cm-1": 251, "symmetry": "B2g", "kinetic_energy_and_motion": "Nb 58%, Fe 23%, O 19%"}, {"frequency_cm-1": 258, "symmetry": "B2g", "kinetic_energy_and_motion": "O 86%"}, {"frequency_cm-1": 264, "symmetry": "B1g", "kinetic_energy_and_motion": "O 56%, Fe 25%, Nb 20%"}, {"frequency_cm-1": 272, "symmetry": "B3g", "kinetic_energy_and_motion": "O 67%, Nb 18%"}, {"frequency_cm-1": 275, "symmetry": "B1g", "kinetic_energy_and_motion": "O 48%, Nb 31%, Fe 21%"}, {"frequency_cm-1": 280, "symmetry": "Ag", "kinetic_energy_and_motion": "O 76%, Nb 21%"}, {"frequency_cm-1": 289, "symmetry": "B2g", "kinetic_energy_and_motion": "O 90%"}, {"frequency_cm-1": 299, "symmetry": "Ag", "kinetic_energy_and_motion": "O 78%, Nb 18%"}, {"frequency_cm-1": 303, "symmetry": "B2g", "kinetic_energy_and_motion": "O 86%"}, {"frequency_cm-1": 307, "symmetry": "B1g", "kinetic_energy_and_motion": "O 90%"}, {"frequency_cm-1": 324, "symmetry": "Ag", "kinetic_energy_and_motion": "O 94%"}, {"frequency_cm-1": 331, "symmetry": "B3g", "kinetic_energy_and_motion": "O 70%, Nb 19%"}, {"frequency_cm-1": 349, "symmetry": "B3g", "kinetic_energy_and_motion": "O 78%, Nb 21%"}, {"frequency_cm-1": 359, "symmetry": "B1g", "kinetic_energy_and_motion": "O 79%, Nb 16%"}, {"frequency_cm-1": 388, "symmetry": "B2g", "kinetic_energy_and_motion": "O 98%"}, {"frequency_cm-1": 388, "symmetry": "B3g", "kinetic_energy_and_motion": "O 71%, Nb 26%; stretches Nb–O"}, {"frequency_cm-1": 404, "symmetry": "Ag", "kinetic_energy_and_motion": "O 81%, Nb 18%"}, {"frequency_cm-1": 420, "symmetry": "B1g", "kinetic_energy_and_motion": "O 97%; stretches Nb–O"}, {"frequency_cm-1": 436, "symmetry": "B1g", "kinetic_energy_and_motion": "O 98%"}, {"frequency_cm-1": 441, "symmetry": "B3g", "kinetic_energy_and_motion": "O 98%"}, {"frequency_cm-1": 458, "symmetry": "B2g", "kinetic_energy_and_motion": "O 91%; stretches Nb–O"}, {"frequency_cm-1": 481, "symmetry": "Ag", "kinetic_energy_and_motion": "O 98%; stretches Nb–O"}, {"frequency_cm-1": 487, "symmetry": "B2g", "kinetic_energy_and_motion": "O 97%; stretches Nb–O"}, {"frequency_cm-1": 517, "symmetry": "Ag", "kinetic_energy_and_motion": "O 96%; stretches Nb–O"}, {"frequency_cm-1": 556, "symmetry": "B3g", "kinetic_energy_and_motion": "O 98%; stretches Nb–O"}, {"frequency_cm-1": 560, "symmetry": "B1g", "kinetic_energy_and_motion": "O 94%; stretches Nb–O"}, {"frequency_cm-1": 618, "symmetry": "B2g", "kinetic_energy_and_motion": "O 86%; stretches Nb–O"}, {"frequency_cm-1": 634, "symmetry": "Ag", "kinetic_energy_and_motion": "O 86%; stretches Nb–O"}, {"frequency_cm-1": 664, "symmetry": "B1g", "kinetic_energy_and_motion": "O 90%; stretches Nb–O"}, {"frequency_cm-1": 695, "symmetry": "B3g", "kinetic_energy_and_motion": "O 84%, Nb 15%; stretches Nb–O"}, {"frequency_cm-1": 795, "symmetry": "B1g", "kinetic_energy_and_motion": "O 95%; stretches Nb–O"}, {"frequency_cm-1": 810, "symmetry": "B3g", "kinetic_energy_and_motion": "O 97%; stretches Nb–O"}, {"frequency_cm-1": 821, "symmetry": "B2g", "kinetic_energy_and_motion": "O 91%; stretches Nb–O"}, {"frequency_cm-1": 869, "symmetry": "Ag", "kinetic_energy_and_motion": "O 87%; stretches Nb–O"}, {"frequency_cm-1": 872, "symmetry": "B2g", "kinetic_energy_and_motion": "O 86%; stretches Nb–O"}], "optical_modes_by_where_symmetry_allows_them": {"Raman": "13Ag + 14B1g + 13B2g + 14B3g", "infrared": "13B1u + 12B2u + 13B3u", "neither Raman nor infrared": "13Au"}}, "ground_state": {"method": "r²SCAN+U", "program": "dft", "energy_above_hull_meV_per_atom": 0, "magnetic_order": "antiferromagnetic", "kind_of_order_is_decided_in_this_method": false}, "notes_on_the_results": {"notes": ["In frozen waves, with the same functional and other k-points, the mode nearest to the one at 88i cm⁻¹ lies at 106i, so that frequency is doubtful.", "The lines' areas aren't calculated. The DFT code gives a magnet's only in a GGA, and in PBEsol without a U this one has no gap, or almost none.", "An imaginary frequency means that in r²SCAN+U the crystal would distort along that vibration. Moving the atoms along the vibration at 749i cm⁻¹ would lower the space group to Pna2_1.", "An imaginary mode, B3u at 749i cm⁻¹, isn't Raman-active, and so isn't among the lines.", "Its harmonic spectrum, by frozen waves, has a mode of 739i cm⁻¹ at Γ, so the crystal may distort at 0 K, and all of this is for the undistorted structure. With a Hubbard U, so large an imaginary mode, beside unusually noisy force constants, probably means that the electrons' calculated state is itself unstable, or nearly so, to an order of charges or orbitals that its cell or symmetry leaves out. It then doesn't show that the real crystal distorts. The numbers here are for that same state, and may be far off.", "The remaining notes are on the crystal's structure and ground state.", "The magnetic order is undecided, since the lowest states are too close to rank with confidence.", "The gap depends on the order: in r²SCAN+U and on the same k-points, another state, with a net moment of 4.0 μB per formula unit, has a gap that is 0.11 eV narrower."]}, "run_times": {"this_property": ["r²SCAN+U finite-difference Γ-point phonons with their ground state (36 atoms, 40 k-points, spin-polarised): 4.2 h on 16 vCPUs (AMD EPYC).", "PBEsol single point (36 atoms, 24 k-points, spin-polarised): 28 s on 4 vCPUs (AMD EPYC).", "Together these used 67 vCPU-hours."]}}